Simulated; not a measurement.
{"formula": "BaNdMn2O5", "space_group": "P4/mmm", "property": "magnetic ground state among collinear orders", "method": {"name": "r²SCAN", "program": "our DFT code", "known_error": "On oxides and halides that come out as metals without a U in our tests, it told rightly whether a magnet has a net moment or is an antiferromagnet in 25 of 44, and gave moments to 32 of 38 that have no magnetic order. Its competing phases and elements may have used any of our builds. Put on one zero, their energies agreed within 0.13 meV per atom in nine of ten, but about one magnetic run in fifty ended in another state."}, "notes": ["The moments are spins alone, and a site's is that within a sphere whose radius is about 0.4 of its atom's shortest bond.", "A label such as O2 counts that element's sites, in the structure's order.", "Nd is calculated as trivalent, with its 4f electrons held in the core, so their moment and levels are left out. Its PAW file is pslibrary's, regenerated with an added f projector that was set by agreement with VASP.", "Plain r²SCAN's moments in the antiferromagnetic metals that we tested were about right where the measured ones are large, but 1 to 2 μB too high where those are about 2 μB or less. Plain r²SCAN also gives moments, small or large, to many metals that have no magnetic order.", "Without a U, r²SCAN can turn an insulating oxide or halide with moments into a metal."], "caution": "Some of these results are doubtful; see the notes after them.", "structure": {"cell": {"a": 3.97, "c": 7.62}, "sites": [["Ba", "1a", 0, 0, 0], ["Nd", "1b", 0, 0, 0.5], ["Mn", "2h", 0.5, 0.5, 0.262], ["O", "1c", 0.5, 0.5, 0], ["O", "4i", 0, 0.5, 0.3023]], "relaxed_in": "r²SCAN", "starting_structure": "a calculated one from the Materials Project"}, "values": {"magnetic_order_without_4f_moments": "antiferromagnetic", "kind_of_order_is_decided_in_this_method": true, "net_moment_without_4f_moments_μB_per_formula_unit": 0.0, "site_moments_without_4f_moments_μB": {"Mn": [3.54, -3.54], "O2": [0.04, -0.04]}, "list_of_orders": [{"order": "the ground state's order (spins opposed in all of the Mn–Mn pairs at 3.71 Å, none at 3.97 Å and all at 4.04 Å)", "energy_meV_per_magnetic_atom": -128}, {"order": "spins opposed in none of the Mn–Mn pairs at 3.71 Å, none at 3.97 Å and all at 4.04 Å", "energy_meV_per_magnetic_atom": -70}, {"order": "spins opposed in all of the Mn–Mn pairs at 3.71 Å, none at 3.97 Å and none at 4.04 Å", "energy_meV_per_magnetic_atom": -66}, {"order": "spins opposed in all of the Mn–Mn pairs at 3.71 Å, half at 3.97 Å and all at 4.04 Å", "energy_meV_per_magnetic_atom": -65}, {"order": "parallel spins", "energy_meV_per_magnetic_atom": 0}, {"order": "spins opposed in all of the Mn–Mn pairs at 3.71 Å, all at 3.97 Å and all at 4.04 Å", "energy_meV_per_magnetic_atom": 71}]}, "ground_state": {"method": "r²SCAN", "program": "our DFT code", "energy_above_hull_meV_per_atom": 0}, "notes_on_the_results": {"notes": ["By their coarse meshes of k-points, the list's energies can be several meV off.", "Spins are opposed in all of the Mn–Mn pairs at 3.63 Å and in none at 3.97 Å. The spins form alternating (001) layers, 3.6 to 4.0 Å apart. The pairs that O bridges at over 140° are Mn–O–Mn at 3.97 Å (162°), all parallel; and Mn–O–Mn at 3.99 Å (180°), all opposed.", "This is the lowest state found from 12 collinear starts. The list's distances and energies, per Mn, are from rougher runs with fewer k-points, on the structure relaxed from parallel spins. With the two compared states relaxed and with the full k-points, this state lies 139 meV per Mn below parallel spins. The list leaves out further states, from −24 up.", "The Mn ions lie on a symmetry axis and, by a rough count from the net moment, may have their d level partly filled, and no run started from a Jahn–Teller distortion that alternates from ion to ion. So r²SCAN could have missed a gap that needs such a distortion, or an order of the orbitals or charges."]}}